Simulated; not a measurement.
{"formula": "Cd2SnSiAs4", "space_group": "I-42m", "property": "Seebeck coefficient against doping and temperature", "of": {"carriers": "electrons"}, "method": {"name": "Boltzmann equation at a constant relaxation time, on r²SCAN's bands with spin–orbit coupling and without rVV10", "program": "The DFT code and BoltzTraP2 26.3.1", "known_error": "In our tests on six undoped semimetals at 300 K, it had the wrong sign in four, and missed the measured coefficients by 9 to 177 μV/K. In later tests with the DFT code on ScAs and WSi₂, whose bands overlap by over 1 eV, it had the right signs, and missed their small coefficients by up to 7 μV/K. In our tests on 18 doped crystals with gaps under 1 eV in r²SCAN, it missed 76 measured coefficients by 24 μV/K in the median, and nine in ten by under 100."}, "notes": ["BoltzTraP2 interpolated the bands from 304 k-points that symmetry leaves distinct, and misses further points near the edges by about 1 meV.", "The undoped values hang on the gap, and the coefficient above all on the assumption that electrons and holes have the same relaxation time.", "Each mass is that of one parabolic band with as many electrons and the same conductivity or Seebeck coefficient. Those are of the electrons alone, and count the undoped crystal's own among them.", "The values without an axis are for grains of all orientations side by side.", "While one sign of carrier conducts, the coefficient depends on how the relaxation time changes with energy, and not on its length. The second set of values has scattering in proportion to the density of states, which in doped crystals missed measurements by more, nearly always falling short, and sometimes had the wrong sign.", "Doping only moves the Fermi level in the static crystal's bands, which is crude at 10²¹ per cm³. Phonon drag and polarons are left out, and whether the crystal can be so doped or so heated isn't calculated."], "caution": "Some of these results are doubtful; see the notes after them.", "values": {"net_doping_per_cm3": [1e+18, 1e+19, 1e+20, 1e+21], "seebeck_coefficient_microvolt_per_K": {"300 K": [-72, -128, -52, null], "600 K": [-48, -74, -99, null], "900 K": [-41, -53, -111, null]}, "seebeck_coefficient_with_scattering_by_density_of_states_microvolt_per_K": {"300 K": [-97, -93, -17, null], "600 K": [-100, -96, -41, null], "900 K": [-88, -86, -58, null]}, "seebeck_coefficient_by_axis_microvolt_per_K": {"a": {"300 K": [-83, -132, -53, null], "600 K": [-54, -80, -102, null], "900 K": [-48, -59, -116, null]}, "c": {"300 K": [-34, -114, -49, null], "600 K": [-25, -52, -87, null], "900 K": [-16, -27, -85, null]}}, "conductivity_over_relaxation_time_1e18_per_ohm_m_s": {"300 K": [1.2, 2.0, 14, null], "600 K": [4.5, 4.8, 13, null], "900 K": [9.1, 9.4, 14, null]}, "conductivity_over_relaxation_time_by_axis_1e18_per_ohm_m_s": {"a": {"300 K": [1.5, 2.4, 16, null], "600 K": [5.3, 5.8, 16, null], "900 K": [11, 11, 17, null]}, "c": {"300 K": [0.83, 1.2, 7.8, null], "600 K": [2.8, 3.0, 7.3, null], "900 K": [5.3, 5.4, 7.6, null]}}, "undoped_seebeck_coefficient_microvolt_per_K": {"300 K": -55, "600 K": -45, "900 K": -40}, "undoped_seebeck_coefficient_with_scattering_by_density_of_states_microvolt_per_K": {"300 K": -95, "600 K": -100, "900 K": -88}, "undoped_seebeck_coefficient_by_axis_microvolt_per_K": {"a": {"300 K": -67, "600 K": -51, "900 K": -46}, "c": {"300 K": -16, "600 K": -21, "900 K": -14}}, "undoped_conductivity_over_relaxation_time_1e18_per_ohm_m_s": {"300 K": 1.2, "600 K": 4.5, "900 K": 9.1}, "undoped_conductivity_over_relaxation_time_by_axis_1e18_per_ohm_m_s": {"a": {"300 K": 1.4, "600 K": 5.3, "900 K": 11}, "c": {"300 K": 0.82, "600 K": 2.8, "900 K": 5.3}}, "undoped_carriers_of_each_sign_per_cm3": {"300 K": 5e+18, "600 K": 2.2e+19, "900 K": 5.2e+19}, "fermi_level_above_the_conduction_band_bottom_eV": {"300 K": [0.01, 0.04, 0.2, null], "600 K": [0.04, 0.06, 0.18, null], "900 K": [0.07, 0.08, 0.17, null]}, "conductivity_mass_in_electron_masses": {"300 K": [0.17, 0.17, 0.21, null], "600 K": [0.19, 0.19, 0.22, null], "900 K": [0.22, 0.22, 0.24, null]}, "seebeck_mass_in_electron_masses": {"300 K": [0.34, 0.35, 0.38, null], "600 K": [0.37, 0.37, 0.41, null], "900 K": [0.42, 0.42, 0.45, null]}, "highest_power_factor_over_relaxation_time_1e10_W_per_m_K2_s": {"300 K": 4.6, "600 K": 16, "900 K": 36}, "doping_at_that_power_factor_per_cm3": {"300 K": 3e+19, "600 K": 7e+20, "900 K": 8e+20}, "seebeck_coefficient_at_that_power_factor_microvolt_per_K": {"300 K": -104, "600 K": -53, "900 K": -77}, "with_a_coefficient_of_at_least_100_microvolt_per_K": {"highest_power_factor_over_relaxation_time_1e10_W_per_m_K2_s": {"600 K": 13, "900 K": 28}, "doping_at_that_power_factor_per_cm3": {"600 K": 1e+20, "900 K": 3e+20}, "seebeck_coefficient_at_that_power_factor_microvolt_per_K": {"600 K": -100, "900 K": -100}}, "gap_of_these_bands_eV": 0.01}, "structure": {"cell": {"a": 5.803, "c": 12.229}, "sites": [["Cd", "4d", 0, 0.5, 0.25], ["Sn", "2a", 0, 0, 0], ["Si", "2b", 0, 0, 0.5], ["As", "8i", 0.2289, 0.2289, 0.3814]], "relaxed_in": "r²SCAN+rVV10", "starting_structure": "a calculated one from the Alexandria database"}, "ground_state": {"method": "r²SCAN+rVV10", "program": "dft", "energy_above_hull_meV_per_atom": 48, "magnetic_order": "none"}, "notes_on_the_results": {"notes": ["The undoped crystal's own electrons and holes change the coefficient by 10 μV/K or more up to 10¹⁹ per cm³ at 300 K, up to 10¹⁹ at 600 K and up to 10²⁰ at 900 K, and the second set's often at heavier doping and lower temperature too. Those values hang on the gap, and on giving electrons and holes the same relaxation time. r²SCAN usually makes a gap too narrow.", "The bands have next to no gap or overlap, against a gap or overlap of under 0.05 eV without spin–orbit coupling. A narrow gap or an overlap can change much with the method, and these results with it.", "Within 0.3 eV of their bottom, the conduction bands have minima at the zone-boundary point k = (0.5, 0.5, 0) (2 valleys), at a point near k = (0, 0, 0.08) (2 valleys, in one spin–orbit branch, 0.02 eV higher) and at Γ (one valley, in one spin–orbit branch, 0.03 eV higher). Here k is in the reciprocal axes of the conventional cell. Valleys with a barrier of under 15 meV between them count as one. Where the coupling parts the spins, a valley that is named for a point may lie beside it.", "If the real crystal has a gap, even HSE06 may leave it too narrow or closed, since the structure was relaxed without one, which can move the bonds that set it.", "A null Seebeck coefficient at one doping is where the Fermi level would lie over 0.5 eV beyond the gap, which wasn't calculated.", "The highest power factor is sought among the dopings of 10¹⁷ to 10²¹ per cm³ that give the coefficient the carriers' own sign, and leave the Fermi level within 0.5 eV of the gap. At 600 and 900 K it is still rising at one of those limits. At 600 and 900 K its coefficient is under 100 μV/K in size, so the carriers' own conduction of heat would leave a poor thermoelectric.", "The remaining notes are on the crystal's structure and ground state.", "Another structure of this formula, one from OQMD in space group I-4, lies 46 meV per atom below the crystal.", "The ground state's bands, in r²SCAN+rVV10, touch or overlap only slightly, and that functional can close a real gap."]}, "run_times": {"this_property": ["r²SCAN single point, 2 runs (8 atoms): 7 s (75 k-points) and 21 s (432 k-points) on 4 vCPUs.", "r²SCAN single point with band energies, 3 runs (8 atoms, 245 k-points): from 11 s (bands at 3 k-points) to 23 s (bands at 105 k-points) on 4 vCPUs, summing to 47 s.", "r²SCAN single point with band energies (8 atoms, 245 k-points, bands at 336 k-points): 32 s on 16 vCPUs (AMD EPYC).", "r²SCAN+SOC single point with band energies, 4 runs (8 atoms, 245 k-points): from 19 s (bands at 27 k-points) to 37 s (bands at 96 k-points) on 16 vCPUs (AMD EPYC), summing to 2.0 min.", "BoltzTraP2, band interpolation and Boltzmann transport (8 atoms, 10 bands, 304 irreducible k-points): 8 s on 4 vCPUs (Intel Xeon).", "BoltzTraP2, band interpolation and search for valleys (8 atoms, 10 bands, 304 irreducible k-points): 10 s on 4 vCPUs (Intel Xeon).", "Together these used 47 vCPU-minutes."]}}